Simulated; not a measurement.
{"formula": "NiCO3", "space_group": "Pnma", "property": "band gap", "method": {"name": "HSE06, without phonons or spin–orbit coupling", "program": "dft", "known_error": "In our tests on 44 magnetic insulators of 3d metals, HSE06 missed the measured gap, mostly an edge of absorption, by 0.7 eV on average, and was usually too wide."}, "notes": ["Excitations within a partly filled d shell can absorb light far below this gap.", "Coordinates of k are in the reciprocal axes of the conventional cell.", "The remaining notes are on the crystal's structure and ground state.", "r²SCAN+U can choose the wrong magnetic order, or give one to a crystal that really has none."], "structure": {"cell": {"a": 5.804, "b": 7.394, "c": 4.357}, "sites": [["Ni", "4a", 0, 0, 0], ["C", "4c", 0.1335, 0.25, 0.4972], ["O", "4c", 0.0512, 0.25, 0.2249], ["O", "8d", 0.1808, 0.0995, 0.6317]], "relaxed_in": "r²SCAN+U (U = 2.4 eV on Ni)", "starting_structure": "a calculated one from the Open Quantum Materials Database"}, "values": {"band_gap_eV": 5.04, "gap_type": "indirect", "valence_top_at": "zone-boundary point k = (0.5, 0, 0.5)", "conduction_bottom_at": "zone-boundary point k = (0, 0.5, 0)", "least_direct_gap_eV": 5.09, "least_direct_gap_at": "zone-boundary point k = (0.5, 0, 0.5)", "sizes_of_the_largest_moments_within_atomic_spheres_μB": {"Ni": 1.74}}, "measured": ["Measured on NiCO3 (R-3c): ordered moment 1.9 μB (for Ni, at 4.5 K, by neutron diffraction, on a powder)."], "ground_state": {"method": "r²SCAN+U", "program": "dft", "energy_above_hull_meV_per_atom": 56, "band_gap_eV": 3.71, "magnetic_order": "antiferromagnetic"}, "notes_on_the_results": {"notes": ["The remaining notes are on the crystal's structure and ground state.", "The crystal lies 56 meV per atom above another structure of this formula, a measured one (COD 9007712) in space group R-3c."]}, "run_times": {"this_property": ["HSE06 single point with band energies (20 atoms, 32 k-points, bands at 1 k-point, spin-polarised): 30 s on 16 vCPUs (AMD EPYC)."]}}